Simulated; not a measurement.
{"formula": "TlBiZn2Cl8", "space_group": "R-3", "property": "orbital make-up of the electronic states", "method": {"name": "r²SCAN+rVV10, with Löwdin's projections of the states", "program": "our DFT code", "known_error": "In our tests on 61 crystals, our DFT code and VASP agreed within 0.05 eV on a centre and 1 point on a share nine times in ten, but another choice of orbitals often changes a share by 10 to 60% of itself, and typically moves a centre by 0.1 eV, or by 0.3 for an early metal's d and 0.7 for a metal's p."}, "notes": ["Our DFT code projects the states on free atoms' orbitals, made orthogonal by Löwdin's method, and our own script averages over energy, so counts and shares are approximate.", "A shell's centre is the mean energy of the middle 80% of its filled states, over all its element's atoms, and its marks are the means around their 10% and 90% points. Its count includes its share of the bonds, so a formally empty shell has one too.", "In our tests against measurement (in arXiv:1505.05245 and arXiv:2007.11150), r²SCAN put the d states of Zn and Cd 1.6 to 3.2 eV too high.", "Energies are from the valence-band top, and states are counted down to −17 eV. A shell may have gaps between its marks, so its centre is a mean and needn't be a level. Weight in a distant band can pull a mark far out, and the centre too.", "The shares of the highest filled and the lowest empty state are means over any states that are degenerate with them. Those within 0.3 eV can differ, since a flatter band nearby can outweigh that state.", "The rest of the states lies in shells that aren't named, such as most elements' outer s, or in no orbital, as between the atoms. Most metals' empty p shells aren't projected on, so their neighbours' counts and shares take in part of that weight.", "These states are calculated without spin–orbit coupling, which would split Bi 6p and Tl 6p.", "The remaining notes are on the crystal's structure and ground state.", "Without spin–orbit coupling, the gap in r²SCAN+rVV10 of a compound of Pb, Bi or Po can be far wider than the real one, as it is in PbTe and Bi₂Te₃.", "With spin–orbit coupling a gap in r²SCAN+rVV10 is usually too narrow, so it needn't be nearer the real one than the gap without."], "values": {"filled_shells": {"Tl 6s": {"electrons_per_atom": 2.0, "centre_eV": -3.02, "lower_mark_eV": -4.0, "upper_mark_eV": -0.8}, "Tl 6p": {"electrons_per_atom": 0.6, "centre_eV": null, "lower_mark_eV": null, "upper_mark_eV": -0.6}, "Bi 6s": {"electrons_per_atom": 2.0, "centre_eV": -9.22, "lower_mark_eV": -13.0, "upper_mark_eV": -1.6}, "Bi 6p": {"electrons_per_atom": 1.8, "centre_eV": null, "lower_mark_eV": null, "upper_mark_eV": -2.3}, "Zn 3d": {"electrons_per_atom": 10.0, "centre_eV": -5.31, "lower_mark_eV": -5.5, "upper_mark_eV": -3.9}, "Cl 3p": {"electrons_per_atom": 5.6, "centre_eV": -1.84, "lower_mark_eV": -4.3, "upper_mark_eV": -0.4}}, "shares_within_0.3_eV_of_the_valence_band_top_percent": {"Cl 3p": 94, "Tl 6s": 2, "Zn 3d": 2, "Tl 6p": 1, "the rest": 1}, "shares_within_0.3_eV_of_the_conduction_band_bottom_percent": {"Bi 6p": 54, "Cl 3p": 18, "Tl 6p": 11, "the rest": 16}, "shares_of_the_highest_filled_state_percent": {"Cl 3p": 97, "Zn 3d": 2, "the rest": 1}, "shares_of_the_lowest_empty_state_percent": {"Bi 6p": 53, "Tl 6p": 17, "Cl 3p": 15, "the rest": 15}}, "structure": {"cell": {"a": 6.32, "c": 27.235}, "sites": [["Tl", "3a", 0, 0, 0], ["Bi", "3b", 0, 0, 0.5], ["Zn", "6c", 0, 0, 0.2555], ["Cl", "6c", 0, 0, 0.3356], ["Cl", "18f", 0.0092, 0.3174, 0.8912]], "relaxed_in": "r²SCAN+rVV10", "starting_structure": "a calculated one from the Alexandria database"}, "ground_state": {"method": "r²SCAN+rVV10", "program": "our DFT code", "energy_above_hull_meV_per_atom": 37, "magnetic_order": "none"}, "notes_on_the_results": {"notes": ["Part of Tl 6p lies far down, among the s bands, which pull its lower mark down to −14.4 eV, and can pull its centre too, which comes out at −4.46 eV, so neither is given as a value.", "Part of Bi 6p lies far down, among the s bands, which pull its lower mark down to −14.6 eV, and can pull its centre too, which comes out at −5.08 eV, so neither is given as a value."]}, "run_times": {"this_property": ["Our DFT code, r²SCAN+rVV10 single point with density of states (12 atoms, 5×5×5 k-mesh, 11×11×11 k-mesh for the density of states): 59 s on 16 vCPUs (Intel Xeon)."]}}